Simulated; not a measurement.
{"series": "The ions of TiFₙ(NMe2)2, in the gas", "what_changes": "the number of F ligands, n", "about": "These values are gathered from the members' own records, and the series may have further members that aren't given here. A pair of members is compared in the methods that have both. The methods disagree on it if two put it in opposite orders, each by more than any stated margin, and it's otherwise too close to tell if one is within that margin. Signs are counted likewise. A percentage is null where the mean size is within the margin. Agreement between methods doesn't show that they're right.", "quantities": [{"quantity": "the vertical ionisation energy, in eV", "methods_and_checks": ["Single points in PySCF, in a triple-zeta basis with diffuse functions (quadruple zeta for CCSD(T)), on ωB97X-D3(BJ) structures, with a shared spin–orbit shift and, unless the value is vertical, zero-point energy. A member may never have been made. The check that follows covers only the members that are marked as within it. On 24 measured vertical ionisation energies of transition metals' compounds (d⁰ and d¹⁰ halides and oxides, metallocenes and two carbonyls), ωB97M-V is off by a mean of 0.22 eV (2.3%), which passes the limit of 5% that was set beforehand, as do its trends."], "members": [{"member": "Ti(NMe2)2", "ωB97M-V": 5.8, "PBE0-D3(BJ)": 5.82, "r²SCAN-D4": 5.83, "B2GP-PLYP-D3(BJ)": 5.73, "CCSD(T)": 5.82}, {"member": "TiF2(NMe2)2", "ωB97M-V": 8.46, "PBE0-D3(BJ)": 8.32, "r²SCAN-D4": 8.17, "B2GP-PLYP-D3(BJ)": 8.44}], "agreement": {"margin": 0.05, "all methods": {"on_each_member's_sign": {"agree": 2, "disagree": 0}, "on_each_pair's_order": {"agree": 1, "disagree": 0}}, "PBE0-D3(BJ) against ωB97M-V": {"on_each_member's_sign": {"agree": 2, "disagree": 0}, "on_each_pair's_order": {"agree": 1, "disagree": 0}, "mean_difference": -0.06, "mean_absolute_difference_as_percent_of_the_mean_size": 1.1, "mean_absolute_difference_in_changes_between_members_as_percent_of_their_mean_size": 6.0}, "r²SCAN-D4 against ωB97M-V": {"on_each_member's_sign": {"agree": 2, "disagree": 0}, "on_each_pair's_order": {"agree": 1, "disagree": 0}, "mean_difference": -0.13, "mean_absolute_difference_as_percent_of_the_mean_size": 2.2, "mean_absolute_difference_in_changes_between_members_as_percent_of_their_mean_size": 12.0}, "B2GP-PLYP-D3(BJ) against ωB97M-V": {"on_each_member's_sign": {"agree": 2, "disagree": 0}, "on_each_pair's_order": {"agree": 1, "disagree": 0}, "mean_difference": -0.045, "mean_absolute_difference_as_percent_of_the_mean_size": 0.6, "mean_absolute_difference_in_changes_between_members_as_percent_of_their_mean_size": 1.9}}}, {"quantity": "the adiabatic ionisation energy, in eV", "methods_and_checks": ["Single points in PySCF, in a triple-zeta basis with diffuse functions (quadruple zeta for CCSD(T)), on ωB97X-D3(BJ) structures, with a shared spin–orbit shift and, unless the value is vertical, zero-point energy. A member may never have been made. Each ion has the lowest form that any start reached. Other isomers weren't searched for, and may lie lower. The check that follows covers only the members that are marked as within it. On 23 measured adiabatic ionisation energies of transition metals' compounds (small oxides, carbonyls, Cp compounds and three monofluorides), ωB97M-V is off by a mean of 0.22 eV (2.9%), which passes the limit of 5% that was set beforehand, as do its trends."], "members": [{"member": "Ti(NMe2)2", "ωB97M-V": 5.7, "PBE0-D3(BJ)": 5.73, "r²SCAN-D4": 5.77, "B2GP-PLYP-D3(BJ)": 5.66, "CCSD(T)": 5.75}, {"member": "TiF2(NMe2)2", "note": "In the reference determinant of B2GP-PLYP-D3(BJ), TiF2(NMe2)2⁺ is a mixture of spins (⟨S²⟩ is 1.07, against 0.75 for a pure doublet), which makes B2GP-PLYP-D3(BJ) less sure.", "ωB97M-V": 7.7, "PBE0-D3(BJ)": 7.5, "r²SCAN-D4": 7.37, "B2GP-PLYP-D3(BJ)": 7.95}], "agreement": {"margin": 0.05, "all methods": {"on_each_member's_sign": {"agree": 2, "disagree": 0}, "on_each_pair's_order": {"agree": 1, "disagree": 0}}, "PBE0-D3(BJ) against ωB97M-V": {"on_each_member's_sign": {"agree": 2, "disagree": 0}, "on_each_pair's_order": {"agree": 1, "disagree": 0}, "mean_difference": -0.085, "mean_absolute_difference_as_percent_of_the_mean_size": 1.7, "mean_absolute_difference_in_changes_between_members_as_percent_of_their_mean_size": 11.5}, "r²SCAN-D4 against ωB97M-V": {"on_each_member's_sign": {"agree": 2, "disagree": 0}, "on_each_pair's_order": {"agree": 1, "disagree": 0}, "mean_difference": -0.13, "mean_absolute_difference_as_percent_of_the_mean_size": 3.0, "mean_absolute_difference_in_changes_between_members_as_percent_of_their_mean_size": 20.0}, "B2GP-PLYP-D3(BJ) against ωB97M-V": {"on_each_member's_sign": {"agree": 2, "disagree": 0}, "on_each_pair's_order": {"agree": 1, "disagree": 0}, "mean_difference": 0.105, "mean_absolute_difference_as_percent_of_the_mean_size": 2.2, "mean_absolute_difference_in_changes_between_members_as_percent_of_their_mean_size": 14.5}}}, {"quantity": "the adiabatic electron affinity, in eV", "methods_and_checks": ["Single points in PySCF, in a triple-zeta basis with diffuse functions (quadruple zeta for CCSD(T)), on ωB97X-D3(BJ) structures, with a shared spin–orbit shift and, unless the value is vertical, zero-point energy. A member may never have been made. Each ion has the lowest form that any start reached. Other isomers weren't searched for, and may lie lower. The check that follows covers only the members that are marked as within it. On 36 measured adiabatic electron affinities of transition metals' compounds (mostly oxides and carbonyls, with only two halides), ωB97M-V is off by a mean of 0.20 eV (9.8%), which passes the limit of 12% that was set beforehand, as do its trends."], "members": [{"member": "Ti(NMe2)2", "note": "In the reference determinant of CCSD(T), Ti(NMe2)2⁻ is a mixture of spins (⟨S²⟩ is 1.24, against 0.75 for a pure doublet), which makes CCSD(T) and B2GP-PLYP-D3(BJ) less sure.", "ωB97M-V": 0.4, "PBE0-D3(BJ)": 0.25, "r²SCAN-D4": 0.19, "B2GP-PLYP-D3(BJ)": 0.18, "CCSD(T)": 0.44}, {"member": "TiF2(NMe2)2", "ωB97M-V": 0.92, "PBE0-D3(BJ)": 0.74, "r²SCAN-D4": 0.41, "B2GP-PLYP-D3(BJ)": 0.6}], "agreement": {"margin": 0.05, "all methods": {"on_each_member's_sign": {"agree": 2, "disagree": 0}, "on_each_pair's_order": {"agree": 1, "disagree": 0}}, "PBE0-D3(BJ) against ωB97M-V": {"on_each_member's_sign": {"agree": 2, "disagree": 0}, "on_each_pair's_order": {"agree": 1, "disagree": 0}, "mean_difference": -0.165, "mean_absolute_difference_as_percent_of_the_mean_size": 25.0, "mean_absolute_difference_in_changes_between_members_as_percent_of_their_mean_size": 5.8}, "r²SCAN-D4 against ωB97M-V": {"on_each_member's_sign": {"agree": 2, "disagree": 0}, "on_each_pair's_order": {"agree": 1, "disagree": 0}, "mean_difference": -0.36, "mean_absolute_difference_as_percent_of_the_mean_size": 54.5, "mean_absolute_difference_in_changes_between_members_as_percent_of_their_mean_size": 57.7}, "B2GP-PLYP-D3(BJ) against ωB97M-V": {"on_each_member's_sign": {"agree": 2, "disagree": 0}, "on_each_pair's_order": {"agree": 1, "disagree": 0}, "mean_difference": -0.27, "mean_absolute_difference_as_percent_of_the_mean_size": 40.9, "mean_absolute_difference_in_changes_between_members_as_percent_of_their_mean_size": 19.2}}}, {"quantity": "the peak of the total cross section for ionisation by electrons, in Å²", "methods_and_checks": ["The binary-encounter-Bethe (BEB) model, on PySCF's Hartree–Fock orbitals with its threshold moved to DFT's ionisation energy, or on G₀W₀'s levels from ωB97X-D3(BJ). Both have core potentials beyond Ne. On 1 measured peak cross section of a transition metal's compound, BEB on Hartree–Fock's levels is off by 0.30 Å² (2.0%), but that is too few to judge."], "members": [{"member": "Ti(NMe2)2", "BEB on Hartree–Fock's levels": 19.9, "BEB on G₀W₀'s levels": 23.0}, {"member": "TiF2(NMe2)2", "BEB on Hartree–Fock's levels": 19.3, "BEB on G₀W₀'s levels": 22.5}], "agreement": {"BEB on G₀W₀'s levels against BEB on Hartree–Fock's levels": {"on_each_member's_sign": {"agree": 2, "disagree": 0}, "on_each_pair's_order": {"agree": 1, "disagree": 0}, "mean_difference": 3.15, "mean_absolute_difference_as_percent_of_the_mean_size": 16.1, "mean_absolute_difference_in_changes_between_members_as_percent_of_their_mean_size": 16.7}}}, {"quantity": "the mean static electronic polarisability, in Å³", "methods_and_checks": ["ωB97M-V without its VV10 term, in PySCF, with all electrons in x2c-TZVPPall and diffuse functions. The polarisability is the electronic part alone, from the dipole in small static fields. The check that follows covers only the members that are marked as within it. On 16 measured polarisabilities (of hydrides, halides, three metallocenes and OsO4), ωB97M-V is off by a mean of 0.31 Å³ (3.6%), which passes the limit of 6% that was set beforehand, as do its trends."], "members": [{"member": "Ti(NMe2)2", "ωB97M-V": 20.0}, {"member": "TiF2(NMe2)2", "ωB97M-V": 16.0}]}]}